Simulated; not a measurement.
{"formula": "WTeCl9", "space_group": "P-1", "property": "relaxed structure and formation energy", "method": {"name": "r²SCAN+U+rVV10 (U = 3 eV on W)", "program": "dft", "known_error": "On oxides and halides with a U in our tests, it missed measured formation enthalpies by 0.03 eV per atom and volumes by 2% on average. Its competing phases and elements may have used any of our builds. Put on one zero, their energies agreed within 0.13 meV per atom in nine of ten, but about one magnetic run in fifty ended in another state."}, "notes": ["A learned potential took the relaxation's first steps, and DFT finished it. No distortion of lower symmetry was looked for, except any that an order of spins or orbitals brings, so the crystal may be unstable against one.", "The values with spin–orbit coupling rest on a further run, with no atom moved and the spins started along c. All the others leave it out.", "The hull is built from a list of measured and predicted phases of these elements, in the same method. Most of those were relaxed by a learned potential and then loosely by DFT, which in a few left the potential's cell as it was.", "The energies of the metals with a U, and of O₂, F₂ and Cl₂, each have a shift that is fitted to measured formation enthalpies.", "A label such as Cl1 counts that element's sites, in the structure's order.", "The formation energy is relative to W's fitted energy, trigonal Te and Cl₂'s fitted energy.", "The formation energy isn't corrected for spin–orbit coupling.", "The magnetic orders were compared without spin–orbit coupling, which is strong on W, and can change which is lowest.", "r²SCAN+U+rVV10 can choose the wrong magnetic order, or give one to a crystal that really has none.", "A U can give moments to a compound with one d electron that really has none, as it does the metal SrVO₃, and VO₂, whose ions really pair."], "caution": "Some of these results are doubtful; see the notes after them.", "values": {"formation_energy_eV_per_atom": -0.841, "energy_above_hull_meV_per_atom": 6, "band_gap_eV": 1.18, "gap_is_direct": false, "least_direct_gap_eV": 1.2, "density_g_per_cm3": 3.55, "volume_Å3_per_atom": 26.8, "magnetic_order": "ferromagnetic", "kind_of_order_is_decided_in_this_method": false, "net_moment_μB_per_formula_unit": 1.0, "band_gap_with_spin_orbit_eV": 1.12, "dimensions_of_bonding": 0, "is_polar": false, "nearest_neighbours_Å": {"W–Cl": 2.26, "Te–Cl": 2.31}, "neighbours": {"W": "6 Cl at 2.26 to 2.44 Å [WCl₆ octahedron, angles 84 to 99°]", "Te": "5 Cl (3 at 2.31 to 2.34 and 2 at 2.90 to 2.92 Å) [TeCl₃ trigonal pyramid]", "Cl1, Cl3, Cl5 and Cl6": "1 W at 2.26 to 2.39 Å", "Cl2 and Cl9": "1 W at 2.42 to 2.44 Å and 1 Te at 2.90 to 2.92 Å (W–Cl–Te 127 to 131°)", "Cl4, Cl7 and Cl8": "1 Te at 2.31 to 2.34 Å"}, "lowest_mixture_of_other_formulas": [{"formula": "WCl5", "space_group": "P-1", "share_of_atoms": 0.545, "formation_energy_eV_per_atom": -0.957, "structure_is_by_analogy": true}, {"formula": "TeCl4", "space_group": "C2/c", "share_of_atoms": 0.455, "formation_energy_eV_per_atom": -0.713, "structure_is_from": "the Materials Project"}], "energy_above_that_mixture_meV_per_atom": 6}, "structure": {"cell": {"a": 6.3, "b": 9.165, "c": 11.06, "alpha": 73.57, "beta": 74.67, "gamma": 88.82}, "sites": [["W", "2i", 0.073, 0.2573, 0.2964], ["Te", "2i", 0.3738, 0.3273, 0.8327], ["Cl", "2i", 0.0001, 0.3037, 0.0882], ["Cl", "2i", 0.067, 0.4947, 0.6947], ["Cl", "2i", 0.1688, 0.2472, 0.4818], ["Cl", "2i", 0.1888, 0.1084, 0.8329], ["Cl", "2i", 0.2278, 0.0315, 0.2848], ["Cl", "2i", 0.2718, 0.8549, 0.6113], ["Cl", "2i", 0.3774, 0.8072, 0.0622], ["Cl", "2i", 0.3993, 0.6379, 0.3765], ["Cl", "2i", 0.4262, 0.3893, 0.1697]], "relaxed_in": "r²SCAN+U+rVV10 (U = 3 eV on W)", "before_relaxation": {"source": "a calculated one from the Materials Project", "space_group": "P-1", "cell": {"a": 6.498, "b": 9.344, "c": 11.389, "alpha": 73.27, "beta": 74.01, "gamma": 88.48}, "sites": [["W", "2i", 0.0717, 0.261, 0.295], ["Te", "2i", 0.3751, 0.3391, 0.8324], ["Cl", "2i", 0.0061, 0.311, 0.0938], ["Cl", "2i", 0.0622, 0.4929, 0.704], ["Cl", "2i", 0.1487, 0.2504, 0.4781], ["Cl", "2i", 0.1918, 0.124, 0.8377], ["Cl", "2i", 0.2159, 0.0408, 0.2764], ["Cl", "2i", 0.2627, 0.8521, 0.6046], ["Cl", "2i", 0.3863, 0.7967, 0.0654], ["Cl", "2i", 0.4064, 0.6321, 0.3714], ["Cl", "2i", 0.4261, 0.3833, 0.1772]]}}, "notes_on_the_results": {"notes": ["Another state ties with parallel spins, which are shown by convention.", "Through its 6 Cl, W shares corners with 2 Te. Through its 5 Cl, Te shares corners with 2 W.", "The strongest bonds, judged by their lengths, form separate WCl₆ and TeCl₃ groups, and the shortest contact between those is Te–Cl at 2.90 Å.", "Another structure of this formula, one built by analogy in space group P2_1/m, lies 10 meV per atom above the crystal.", "The magnetic order is undecided, since the lowest states are too close to rank with confidence.", "The gap depends on the order: in r²SCAN+U+rVV10 and on the same k-points, another state, with opposed spins and no net moment, has a gap that is 0.17 eV wider.", "Occupations of the d shells' natural orbitals, out of 1 for each spin, with U = 3 eV on W: W, majority 0.98, 0.45, 0.44, 0.33 × 2 and minority 0.42 × 2, 0.28, 0.27, 0.21.", "The electrons with a U may settle in several states, and this is the lowest that a search found in this cell.", "The band gap is indirect, from Γ to the zone-boundary point k = (0, 0, 0.5). Both edges of the gap belong to the majority spin. The least direct gap within one spin lies at a point near k = (0.01, −0.06, 0.08). Here k is in the reciprocal axes of the conventional cell.", "The gap in r²SCAN+U+rVV10 may be too narrow, but a U on Mo or W can also open a gap in a crystal that is really a metal."]}, "run_times": {"relaxation_and_ground_state": ["The learned potential PET-MAD, first guess at the structure, which DFT may not use (22 atoms): 21 s on 4 vCPUs (AMD EPYC).", "r²SCAN+U+rVV10 single point, 25 runs: from 7 s (22 atoms, 16 k-points, light settings) to 42 s (44 atoms, 8 k-points, spin-polarised, light settings) on 16 vCPUs, summing to 7.2 min.", "r²SCAN+U+rVV10 search for the lowest filling of the orbitals, 2 runs (22 atoms, 6 k-points, spin-polarised, light settings): 56 s to 16 min each on 4 vCPUs (Intel Xeon).", "r²SCAN+U+rVV10 relaxation, 4 runs (spin-polarised): from 38 s (22 atoms, 72 k-points, 2 steps) to 55 s (22 atoms, 60 k-points, 2 steps) on 16 vCPUs, summing to 3.2 min.", "r²SCAN+U+rVV10 single point with band energies, 4 runs (22 atoms, spin-polarised): from 13 s (12 k-points, bands at 19 k-points) to 3.1 min (72 k-points, bands at 87 k-points) on 16 vCPUs, summing to 4.5 min.", "r²SCAN+U+rVV10+SOC single point with band energies (22 atoms, 12 k-points, bands at 19 k-points): 36 s on 16 vCPUs (AMD EPYC).", "Together these used 5.3 vCPU-hours."]}}